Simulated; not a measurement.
{"formula": "NbS2", "space_group": "R3m", "property": "refractive index and optical absorption", "method": {"name": "r²SCAN+rVV10 by independent particles, moved to HSE06's gap, without excitons, local fields, phonons or spin–orbit coupling", "program": "dft", "known_error": "We have no test on magnets, and in our tests on 54 other crystals with direct gaps over 1.2 eV, it missed the refractive index measured below the gap by 3% on average."}, "notes": ["The onsets share the error of HSE06's gap. In our one test on a magnet of a 4d or 5d metal HSE06's gap was about 2 eV wider than the measured one, and in 44 magnetic insulators of 3d metals it missed by 0.7 eV on average.", "The remaining notes are on the crystal's structure and ground state.", "r²SCAN+rVV10 can choose the wrong magnetic order, or give one to a crystal that really has none."], "caution": "Some of these results are doubtful; see the notes after them.", "structure": {"cell": {"a": 3.34, "c": 18.385}, "sites": [["Nb", "3a", 0, 0, 0], ["S", "3a", 0, 0, 0.2487], ["S", "3a", 0, 0, 0.4183]], "relaxed_in": "r²SCAN+rVV10", "starting_structure": "a calculated one from the Alexandria database"}, "values": {"refractive_index_at_long_wavelengths": 4.48, "electronic_permittivity": 20.1, "refractive_index_at_589_nm": 2.9, "refractive_index_at_589_nm_by_polarisation": {"across c": 3.07, "along c": 2.54}, "birefringence_at_long_wavelengths": 1.945, "birefringence_at_589_nm": 0.652, "abbe_number": null, "onset_of_direct_absorption_at_1_per_μm_eV": 0.67, "onset_above_band_gap_eV": 0.14, "onset_of_direct_absorption_at_10_per_μm_eV": 0.73, "direct_absorption_at_589_nm_per_μm": 13, "efficiency_of_an_ideal_solar_cell_0.5_μm_thick_by_direct_absorption_percent": 15.0}, "ground_state": {"method": "r²SCAN+rVV10", "program": "dft", "energy_above_hull_meV_per_atom": 0, "magnetic_order": "antiferromagnetic"}, "notes_on_the_results": {"notes": ["Every transition is moved up by 0.39 eV, which makes the least direct gap 0.67 eV, as in HSE06. The band gap in HSE06 is 0.53 eV, and without phonons nothing is absorbed between the two.", "The transition across r²SCAN+rVV10's least direct gap is weak: its Kane energy 2|p|²/m is 0.39 eV, as a mean over polarisations (0.59 across c and 0.00 along c). The first transition at that point whose mean Kane energy is 1 eV or more lies 2.47 eV higher. But absorption is strong just above that gap, so the transition across the least direct gap doesn't describe the edge.", "Some polarisation reaches 1 per μm at 0.67 eV, and at 0.81 eV all of them do, a spread of 0.14 eV. By axis, it is first reached at 0.67 eV across c and 0.81 eV along c.", "Up to 8 eV, the mean ε₂, smoothed by 0.1 eV, has peaks of 28 at 0.9 eV, 3.2 at 2.1 eV, 12 at 3.5 eV and 12 at 6.0 eV.", "Light of 589 nm lies above the direct gap, so the index there is the real part of a complex one, which we haven't tested and which can change fast with the wavelength. The mean index rises by 0.3947 from 656 to 486 nm, for an Abbe number of 4.8, which doesn't count, since the crystal absorbs at or near those wavelengths.", "Sunlight (AM1.5G) offers 65.8 mA/cm² above the band gap of 0.53 eV, of which a film 500 nm thick on a mirror, with no reflection at its front, absorbs 61.1 by direct transitions. With only the radiative loss of a perfect absorber with that gap, a film's efficiency would be 15.0%. That is as uncertain as the absorption near the edge.", "The shift exceeds the gap that it corrects, so the strength of the absorption near the edge is uncertain. Where that absorption is strong, the index is uncertain too, even at long wavelengths. In a magnet one shift for all transitions is crude, and those within an ion's own shell, which colour many such crystals, are missing. Local fields would lower the index and the absorption most for light polarised perpendicular to its layers. In our tests on four layered semiconductors, that index less the one within the layers was 0.2 to 0.6 too high, so a large birefringence may be half the real one, and a small one many times too small or of the wrong sign.", "The order of its spins splits polarisations that the given structure makes alike, so the spread of the onsets is unsure, and the birefringence may owe something to that order.", "HSE06 can hold up moments and open a false gap in a compound of a 4d or 5d metal that is really a metal, as many ruthenates and molybdates are.", "The remaining notes are on the crystal's structure and ground state.", "The crystal's relaxation began in space group Fmm2 with 3 atoms in the primitive cell, and didn't keep that symmetry, though it ended within 0.03 Å of some that it had lacked.", "Calculated moments can open a gap as narrow as this crystal's in one that is really a metal, as r²SCAN's do in TaSe₂, though a real gap may also be wider."]}, "run_times": {"this_property": ["HSE06 single point with band energies, 2 runs (12 atoms, 36 k-points, spin-polarised): 63 s (bands at 9 k-points) and 70 s (bands at 7 k-points) on 16 vCPUs (AMD EPYC).", "PBEsol+U single point (12 atoms, 12 k-points, spin-polarised): 8 s on 4 vCPUs (AMD EPYC).", "HSE06 single point (12 atoms, 36 k-points, spin-polarised): 35 s on 16 vCPUs (AMD EPYC).", "r²SCAN+rVV10 single point with independent-particle optics (12 atoms, 960 k-points, 480-point k-mesh for the optics, 117 bands, k·p interpolation between the k-points, spin-polarised): 3.8 min on 16 vCPUs (AMD EPYC).", "r²SCAN+rVV10 single point with independent-particle optics (12 atoms, 960 k-points, 1 k-point for the optics, 35 empty bands, spin-polarised): 6.2 min on 16 vCPUs (AMD EPYC).", "Together these used 3.4 vCPU-hours."]}}